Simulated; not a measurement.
{"fragment": "CH2CH", "formula": "C2H3", "face": "NbSi₂(10-12)", "about": "Part of a network of reactions for the thermal atomic layer deposition of NbSi2 on itself. The slab was cut from the crystal at rev-vdW-DF2's lattice (a = 4.810, c = 6.607 Å), and is 7.6 Å thick, with its lowest 52% of atoms held and Si outermost. In rev-vdW-DF2 it had the lowest surface energy, by only 1 to 3%, of 24 endings of 6 low-index faces that aren't polar, each in its smallest cell, at chemical potentials midway between those of the film's equilibria with its two neighbouring solids. In rev-vdW-DF2's tests of this slab with Cl, CO and an adatom, a finer k-mesh than the energies' moved an energy of adsorption by up to 0.006 eV (0.5%), a wider cell (where the site was the same) by 0.01 eV (1.0%), and more held layers by 0.03 eV (2.5%), where the percentages are of those energies' mean size.", "method": "Plane-wave PAW DFT. rev-vdW-DF2 made the structures and vibrations, from starts that learned potentials proposed, and r²SCAN+rVV10, optB88-vdW and RPBE are single points on those structures. optB88-vdW is close kin to rev-vdW-DF2, so their agreement shows little, and RPBE has no dispersion, so it binds large fragments too weakly. A star marks what is adsorbed. Each fragment is alone in its cell on a clean face, where a film that grows is crowded and rough. Energies are electronic, with no zero-point energy unless they say so. The slab is Nb27Si60, with its lowest 45 atoms held, in a cell of 1.53 nm² by 22.5 Å, with a dipole correction. Its k-mesh is 2×2 shifted for structures and 3×3 shifted for energies, which are extrapolated from a Gaussian smearing of 0.2 eV. Each energy had a search for lower electronic states. rev-vdW-DF2's also tested for a magnet, and the other methods have spin only where it found one. Free molecules and solids were relaxed in rev-vdW-DF2 too, in cells and meshes of their own, and each method has one cutoff for them and the slab. Atoms count as bonded within 1.22 times the sum of their covalent radii plus 0.1 Å, and hollows of different stacking aren't told apart. Wavenumbers are with the slab held still, so by the reduced mass the stretch of a bond to one of its atoms is too low, by up to about half where that atom is much the lighter.", "search": "The learned potential PET-MAD relaxed 40 starts, which were made by docking it at random sites. It then tried 16 changes to the lowest. Another learned potential relaxed 96 more starts. DFT relaxed 5 of the proposed structures.", "known_errors": ["Against 9 binding energies of H, O and small molecules on Ru, Rh and Ir, derived from measurements, the mean absolute error was 0.33 eV (29% of the mean size) in rev-vdW-DF2, 0.49 (43%) in r²SCAN+rVV10, 0.33 (29%) in optB88-vdW and 0.29 (25%) in RPBE. In rev-vdW-DF2, all of them were too strong. RPBE's error is mostly that of NH₃ and two alkanes, which it binds too weakly or not at all. In rev-vdW-DF2, 7 differences between them of over 0.2 eV (0.61 on average) were 25% off, and 100% had the right sign. So rev-vdW-DF2 missed our pass mark (0.2 eV and 25%, with differences under 50% off and 85% right in sign). Trends between faces are barely tested. No measured case had a halogen, a precursor or a large ligand, or was on Mo or a compound.", "A random 75 early fragments were searched again, about three times as hard and from another seed. In rev-vdW-DF2 that found a state over 0.1 eV lower (3% of a mean formation energy) in 6 of them, by at most 0.8 eV. The larger ones among them had had about 50 to 65 starts on PET-MAD, where later ones have 112."], "formation_energy_eV": {"reaction": "2 CH4(g) → CH2CH* + 2.5 H2(g)", "rev-vdW-DF2": 1.48, "r²SCAN+rVV10": 1.55, "optB88-vdW": 1.52, "RPBE": 2.17, "range": "0.69 eV, 41% of their mean size (0.07 eV without RPBE)", "signs": "agree"}, "in_rev-vdW-DF2": {"bonded": "C to 1 Nb and 1 Si (×2)", "bonds_to_the_slab_Å": {"C1–Si(s)": [1.83], "C1–Nb(s)": [2.29], "C3–Si(s)": [2.26], "C3–Nb(s)": [2.48]}, "own_bonds_Å": {"C1–H2": 1.09, "C1–C3": 1.47, "C3–H4": 1.1, "C3–H5": 1.11}, "bader_charge_e": -1.22, "bader_charges_e": {"C1": -0.99, "H2": 0.06, "C3": -0.37, "H4": 0.05, "H5": 0.04}, "work_function_eV": {"clean": 4.98, "with_it": 4.7}, "d_band_centre_of_the_bonded_atoms_when_clean_eV": 0.64, "largest_move_of_a_slab_atom_Å": 0.25, "wavenumbers_cm-1": "149 202 319 437 585 667 719 954 986 1105 1174 1382 2893 3028 3043", "poses_and_their_eV_above_it_on_the_structures_mesh": [["C to 1 Nb and 1 Si (×2)", 0.0], ["C to 1 Nb and 1 Si; C to 1 Nb", 0.01], ["C to 1 Nb and 2 Si; C to 1 Si", 0.27], ["C to 2 Nb and 1 Si; H to 1 Nb; C to 1 Nb", 0.3], ["C to 1 Nb and 1 Si (×2)", 0.36]], "structure_Å": "C1 0.00 0.00 1.20; H2 0.63 0.68 1.78; C3 -1.45 -0.03 1.48; H4 -1.80 0.71 2.20; H5 -1.84 -1.03 1.72; Nb(s) -0.84 0.89 -0.74; Si(s) 0.71 -1.17 -0.02; Si(s) -3.07 -0.32 -0.07"}, "run_times": ["a search for a fragment's poses with the learned potential PET-MAD (92 atoms): 161 s on 16 vCPUs (AMD EPYC).", "relaxations with a learned potential, and not DFT (92 atoms): 12 s on one shared H100.", "rev-vdW-DF2 relaxation of a slab, 6 runs (87 to 92 atoms): 33 to 235 s each on 16 vCPUs (AMD EPYC, Intel Xeon).", "rev-vdW-DF2 single point on a slab, with a search for lower electronic states, 4 runs (87 to 92 atoms): 16 to 286 s each on 16 vCPUs (AMD EPYC, Intel Xeon).", "r²SCAN+rVV10 single point on a slab, with a search for lower electronic states, 2 runs (87 to 92 atoms): 117 to 126 s each on 16 vCPUs (AMD EPYC).", "optB88-vdW single point on a slab, with a search for lower electronic states, 2 runs (87 to 92 atoms): 36 to 62 s each on 16 vCPUs (AMD EPYC, Intel Xeon).", "RPBE single point on a slab, with a search for lower electronic states, 2 runs (87 to 92 atoms): 31 to 55 s each on 16 vCPUs (AMD EPYC, Intel Xeon).", "rev-vdW-DF2 force constants of an adsorbate by finite differences in the DFT code (92 atoms): 592 s on 16 vCPUs (Intel Xeon)."]}